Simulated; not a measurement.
{"formula": "MgRuSi", "space_group": "Pnma", "property": "optical response and colour of a metal", "method": {"name": "r²SCAN", "program": "dft", "known_error": "In our tests on 21 metals, its reflectance near 633 nm missed the measured one by 4 percentage points in the median, but by 19 to 28 in copper, TiN and AuAl₂, and in an earlier test by 38 in VN."}, "notes": ["The spectrum is that of independent particles, without local fields or spin–orbit coupling. The free electrons' damping isn't calculated, but taken as 0.1 eV. The transitions between bands are smeared by 0.1 eV, and their lifetimes, which would smooth peaks and dips, are left out.", "A reflectance is a flat surface's at normal incidence, and the colour is that of its mirror reflection in daylight. They and ε are means over polarisations. The film is free-standing and has that mean ε, and the sunlight is AM1.5G. The sphere is far smaller than the wavelength, and a value for a range is a mean over photon energy. The dip is the lowest clear local minimum from 390 to 750 nm, and its place is only rough.", "The lowest plasmon is taken as the first energy at which ε₁ rises through zero with an ε₂ under 2, or under 5 if that zero is sharp. The strongest peak of energy loss can lie far higher. Over 8 eV ε₁ often grazes zero, so the plasmon can be many eV wide, and another zero could have counted. Its energy hasn't been tested against measurement."], "structure": {"cell": {"a": 6.685, "b": 3.978, "c": 6.909}, "sites": [["Mg", "4c", 0.0092, 0.25, 0.1681], ["Ru", "4c", 0.1551, 0.25, 0.5557], ["Si", "4c", 0.3003, 0.25, 0.8745]], "relaxed_in": "r²SCAN", "starting_structure": "a calculated one from the Open Quantum Materials Database"}, "values": {"unscreened_plasma_energy_of_free_electrons_eV": 3.08, "least_unscreened_plasma_energy_over_polarisations_eV": 2.97, "polarisation_of_plasmon_and_onset": "none, as they are those of the mean ε", "lowest_plasmon_eV": 19.19, "interband_onset_eV": null, "reflectance_percent": {"450 nm": 42, "550 nm": 51, "633 nm": 56, "650 nm": 57}, "permittivity_at_633_nm": {"ε1": -4.1, "ε2": 20}, "dip_in_reflectance": {"wavelength_nm": 400, "reflectance_percent": 41}, "interband_ε2": {"0.5 eV": 52, "0.75 eV": 42, "1 eV": 31, "1.25 eV": 32, "1.5 eV": 30, "2 eV": 19, "3 eV": 12, "5 eV": 8.0}, "plasmonic_quality_−ε1/ε2_at_633_nm": 0.21, "colour_CIELAB": {"L*": 76, "a*": 3, "b*": 9, "C*": 9}, "sunlight_absorbed_by_an_opaque_piece_percent": 45, "daylight_through_a_10_nm_film_percent": 30, "width_of_hyperbolic_range_eV": 0.0, "absorption_of_a_small_sphere_in_water_um2_per_um3": {"400 to 700 nm": 17, "700 to 1350 nm": 4.9}, "mean_interband_ε2_from_800_to_2500_nm": 36}, "ground_state": {"method": "r²SCAN", "program": "dft", "energy_above_hull_meV_per_atom": 0, "magnetic_order": "none"}, "notes_on_the_results": {"notes": ["The free electrons' plasma energy is 3.08 eV (3.0 along a, 3.1 along b and 3.2 along c). The mean ε₁ first rises through zero at 0.60 eV, but with an ε₂ of 49 that is too damped to count as a plasmon. The lowest zero that is sharp, or has little loss, is the plasmon at 19.19 eV.", "The mean ε₂ of the transitions between bands is already over 1 at 0.3 eV, the lowest energy that is looked at, so no onset is given. A clear window, in which it stays under 1 just above the plasmon, is looked for only where the plasmon lies under 5 eV.", "At 633 nm, by axis, ε is −1.4 + 12i along a, −4.4 + 18i along b and −6.5 + 29i along c. Depending on the polarisation, it reflects 48% along a, 57% along b and 64% along c, a contrast of 16 points.", "The absorption of a small sphere of it in water has no strong, clear peak between 0.5 and 5 eV, but rises to 62 μm² per μm³ by 5 eV. The sphere's plasmon needs ε₁ near −3.5 and a small ε₂.", "From 2.05 eV to 5.90 eV, ε₁ is negative for one polarisation and positive for another, and that is the widest of several such stretches. But to count as hyperbolic it has to be larger in size than ε₂ in both, and no such range is 0.05 eV wide. Within that stretch it comes nearest at 3.80 eV, where ε is 9.8 + 11i along a, −1.2 + 9.4i along b and −3.9 + 10i along c."]}, "run_times": {"this_property": ["r²SCAN single point with independent-particle optics (12 atoms, 320 k-points, 160-point k-mesh for the optics, 138 bands, k·p interpolation between the k-points): 2.0 min on 4 vCPUs (AMD EPYC)."]}}